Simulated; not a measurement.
{"formula": "Sr2Bi2O5", "space_group": "Pnma", "property": "refractive index and optical absorption", "method": {"name": "r²SCAN by independent particles, moved to HSE06's gap, without excitons, local fields, phonons or spin–orbit coupling", "program": "dft", "known_error": "In our tests on 54 crystals with direct gaps over 1.2 eV, it missed the refractive index measured below the gap by 3% on average, while Abbe numbers were about a quarter too high, and absorption near the edge was often only half the measured."}, "notes": ["If p, d or f levels of Bi form a band edge, spin–orbit coupling mixes them, which can brighten a weak or forbidden transition, though not one that parity forbids, and can shrink the spread between polarisations.", "The onsets share the error of HSE06's gap. In our tests on 150 semiconductors to which it gave 1 to 4 eV, HSE06 missed the measured gap by 0.3 eV on average, and was up to about 1 eV too narrow in ionic ones.", "Coordinates of k are in the reciprocal axes of the conventional cell."], "caution": "The crystal's structure or ground state is in some doubt; see the notes after the results.", "structure": {"cell": {"a": 14.385, "b": 6.185, "c": 7.671}, "sites": [["Sr", "4c", 0.0533, 0.25, 0.1233], ["Sr", "4c", 0.0661, 0.25, 0.6267], ["Bi", "4c", 0.3089, 0.25, 0.369], ["Bi", "4c", 0.3161, 0.25, 0.8836], ["O", "4c", 0.258, 0.25, 0.6282], ["O", "8d", 0.0864, 0.5102, 0.3674], ["O", "8d", 0.0929, 0.511, 0.882]], "relaxed_in": "r²SCAN", "starting_structure": "a calculated one from the Materials Project"}, "values": {"refractive_index_at_long_wavelengths": 2.06, "electronic_permittivity": 4.25, "refractive_index_at_589_nm": 2.15, "refractive_index_at_589_nm_by_polarisation": {"along a": 2.09, "along b": 2.15, "along c": 2.22}, "birefringence_at_long_wavelengths": 0.066, "birefringence_at_589_nm": 0.128, "abbe_number": 14, "onset_of_direct_absorption_at_1_per_μm_eV": 3.36, "onset_above_band_gap_eV": 0.16, "onset_of_direct_absorption_at_10_per_μm_eV": 3.45, "direct_absorption_at_589_nm_per_μm": 0, "efficiency_of_an_ideal_solar_cell_0.5_μm_thick_by_direct_absorption_percent": 1.9}, "ground_state": {"method": "r²SCAN", "program": "dft", "energy_above_hull_meV_per_atom": 0, "magnetic_order": "none"}, "notes_on_the_results": {"notes": ["Every transition is moved up by 0.55 eV, which makes the least direct gap 3.27 eV, as in HSE06. The band gap in HSE06 is 3.20 eV, and without phonons nothing is absorbed between the two.", "The transition across r²SCAN's least direct gap, at a point near k = (0, 0.2, 0), is forbidden or nearly so: its Kane energy 2|p|²/m is under 0.01 eV. The first transition at that point whose mean Kane energy is 1 eV or more lies 0.11 eV higher.", "Some polarisation reaches 1 per μm at 3.35 eV, and at 4.06 eV all of them do, a spread of 0.71 eV. By axis, it is first reached at 3.90 eV along a, 4.06 eV along b and 3.35 eV along c.", "Up to 10 eV, the mean ε₂, smoothed, has peaks of 2.5 at 3.7 eV, 4.3 at 5.7 eV and 5.4 at 7.3 eV.", "The remaining notes are on the crystal's structure and ground state.", "Learned potentials relaxed some other structures of this formula and put them higher, and DFT didn't calculate them, so one may still be lower.", "Without spin–orbit coupling, a wide gap in r²SCAN of an oxide of Bi is typically within about 10% of the measured edge of absorption."]}, "run_times": {"this_property": ["HSE06 single point with band energies (36 atoms, 18 k-points, bands at 2 k-points): 4.3 min on 32 vCPUs (AMD EPYC).", "r²SCAN single point with independent-particle optics (36 atoms, 24 k-points, 173 empty bands): 12 min on 16 vCPUs (Intel Xeon).", "r²SCAN single point with independent-particle optics (36 atoms, 24 k-points, 1 k-point for the optics, 103 empty bands): 84 s on 4 vCPUs (Intel Xeon).", "Together these used 5.6 vCPU-hours."]}}